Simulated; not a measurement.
{"film": "amorphous ZnSnO₃", "gas": "Ar", "method": "Plane-wave PAW DFT in VASP 6.6.1, at Γ, in fixed periodic cells with one neutral molecule or atom of the gas. The learned potential PET-MAD-S 1.6, with D3, proposed the sites and paths, and chose the optimiser's steps. Any structure here was then relaxed on r²SCAN+rVV10's own forces, with a cutoff of 400 eV and VASP's standard PAW datasets for most non-metals. Those settings also gave the vibrations, and leave multiple bonds such as N₂'s about 1% too long. Energies are single points at those structures, with more accurate datasets and a cutoff of 600 eV, in r²SCAN+rVV10, rev-vdW-DF2, PBE0-D3(BJ) and r²SCAN. The last lacks long-range dispersion, and any of them may prefer another site or path than the first's. Spin is assumed to be absent. Energies have no zero-point or thermal term, unless they say so.", "cells": "The film is modelled by 6 periodic cells, with no surface, which were chosen from 8 for a low energy and a wide gap. First the learned potential PET-MAD-S 1.6 quenched them from the melt at a median of about 60 K/ps, with springs to keep hot anions from pairing. r²SCAN, in an earlier build of our DFT code, then aged each by keeping whichever of over 100 local disturbances lowered it, and r²SCAN+rVV10 relaxed it to zero stress. This case tried 5 of them, with their atoms relaxed again in VASP.", "check_against_measurements": "This case has no verdict of its own. r²SCAN+rVV10's medians, with zero-point energy, were compared with measurements by marks that were set beforehand. Plain, melt-quenched amorphous SiO₂ passes, against silica glass. For He, Ne, H₂, O₂, Ar and N₂ the barriers to diffusion are off by 0.11 eV (14%) on average, and the permeabilities, at 200 to 1,000 °C, by a factor of 5. With Kr too, the permeabilities' activation energies are off by 0.16 eV (19%). Ar's barriers are too high, and O₂'s and N₂'s too low. SiO₂ of ordinary density that was built by bond switching is too open: its permeabilities are about 30 times too high, and their activation energies just miss their mark of 25%. A looser set of four barriers to diffusion, whose real films may differ from these cells, is off by 44%, and misses its mark of 35%. He's in amorphous ZrSiO₄ is within 1%, and water's is too low by under 10% in SiO₂ and by about a quarter in porous SiCOH, but H₂'s in hydrogenated carbon is six times too high. Against membranes that probably have pores or defects, with no mark, the activation energies of He and H₂ in SiC:H are six to eight times too high, and in the most methylated SiCOH, He's is about 20% too high and CO₂'s a third of the measured one. So a deposited film may pass a gas far more easily than these cells do.", "known_errors": "These are of the barrier to permeation in r²SCAN+rVV10, with percentages of the values' mean size. A case's cells scatter by 0.42 eV (37%) on average, as a standard deviation, so a median of five is itself rough. In cells of 22 films, nearly all of light elements, eight k-points or single points in a second code (our DFT code) each moved it by under 0.01 eV (under 1%) on average. Relaxing at the final settings moved it by 0.02 eV (1%), mostly through one cell that fell by a fifth. In the learned potential, eight copies of the cell with one molecule lowered it by 0.04 eV (3%) on average, and by up to 0.12 eV, in the 20 that converged. A harder search from another seed gave the same value, to 0.03 eV, in 24 of 28 cells, a lower one in two, a higher one in one, and no path in one. ", "film_alone": {"atoms_in_a_cell": {"O": 63, "Sn": 21, "Zn": 21}, "density_g_per_cm3": 6.34, "median_gap_at_Γ_eV": {"r²SCAN+rVV10": 1.23, "rev-vdW-DF2": 0.78, "PBE0-D3(BJ)": 3.14, "r²SCAN": 1.27}}, "definitions": "A cell's path is the lowest that was found on which the gas can go on without end, in any one direction, through the periodic film. A window is a narrow place between two voids, and a top is a maximum of the energy along a path. The barrier to permeation is the highest top's energy minus the free gas's, and is negative where the whole path lies below that. The barrier to diffusion is that top's energy minus the cell's lowest site's, for a gas that has come to equilibrium among the sites. The gas has to stay whole, with no new covalent bond, though it may bind to a metal's ion, and H₂O, NH₃, HF and H₂ to any cation. Nothing here includes pinholes, cracks, grain boundaries, pores wider than a cell or transport after a reaction, any of which can carry far more in a real film. The potential searched the windows, dropping any hop in which the gas reacts, and it alone shows that a path joins up. DFT converged those of its tops that could be the highest, and their rivals, and then relaxed to both sides of the highest. A ring is a loop of the film's bonds at that top. The gas is followed in straight lines from the top to the minima on both sides, and may cross the smallest ring well before or after the top, which counts only if that ring is still whole. A larger ring is also named if one was found around the gas at the top. A top's lowest vibration is taken for the one along the path, and is left out. The gas's vibrations are harmonic, with the film held. One whose force constant is negative or under 0.05 eV/Å² is listed as soft, and is raised to that wherever it's used. The film's strain energy is that of its atoms as they stand, with the gas taken away, minus the relaxed film's. Two of the film's atoms count as bonded up to 0.33 Å beyond their covalent radii's sum, but not a metal to a metal, Si or Ge, nor two cations that only share an edge. A bond is listed as broken or made only if their distance also changes by more than 0.5 Å.", "cells_with_a_value": 3, "doubts": ["Some of these results are doubtful; see the notes after them."], "median_barrier_to_permeation_eV": {"r²SCAN+rVV10": 4.09, "rev-vdW-DF2": 4.22, "PBE0-D3(BJ)": 4.28, "r²SCAN": 4.44}, "methods_with_dispersion_agree_on_that": {"on_the_sign": true, "spread_eV": 0.19, "as_a_percent_of_r²SCAN+rVV10's": 5}, "median_barrier_to_diffusion_eV": {"r²SCAN+rVV10": 2.54, "rev-vdW-DF2": 2.53, "PBE0-D3(BJ)": 2.5, "r²SCAN": 2.53}, "r²SCAN+rVV10's_medians_with_the_gas's_zero-point_energy_eV": {"permeation": 4.13, "diffusion": 2.54}, "rough_permeability": {"about": "By transition-state theory at each cell's highest top alone: (kT/h) × (q_top/q_gas) × exp(−E/kT) × L²/(3V) ÷ RT. E is the barrier to permeation with no zero-point energy, L the path's repeat and V the cell's volume. q_top is the partition function of the gas's vibrations there, less the lowest, and q_gas the free ideal gas's in a unit volume, both from the bottoms of their wells. Every method takes r²SCAN+rVV10's vibrations. For a dilute gas, the flux through a film is this times the difference in pressure, divided by the thickness. It leaves out other paths and tops, tunnelling, the film's own motion and any change in the film on heating. It's therefore uncertain by a power of ten at best, and by many where the barrier is high, the film is cold or the cells differ.", "median_log10_of_mol_per_m_s_Pa": {"25 °C": {"r²SCAN+rVV10": -84.0, "rev-vdW-DF2": -86.2, "PBE0-D3(BJ)": -87.1, "r²SCAN": -89.8}, "200 °C": {"r²SCAN+rVV10": -58.2, "rev-vdW-DF2": -59.6, "PBE0-D3(BJ)": -60.2, "r²SCAN": -61.9}, "400 °C": {"r²SCAN+rVV10": -45.2, "rev-vdW-DF2": -46.2, "PBE0-D3(BJ)": -46.6, "r²SCAN": -47.8}}, "r²SCAN+rVV10's_in_each_cell": {"25 °C": [-85.8, -84.0, -75.6], "200 °C": [-59.4, -58.2, -52.9], "400 °C": [-46.0, -45.2, -41.4]}}, "by_cell": {"cell 2": {"search": "The potential tried 73 windows and relaxed 195 hops among 73 sites, in 73,828 force calls. The path repeats after 10.8 Å. DFT was run at 4 of its 15 tops, and at 2 of rival paths.", "highest_top": {"energy_above_the_free_gas_eV": {"r²SCAN+rVV10": 4.21, "rev-vdW-DF2": 4.54, "PBE0-D3(BJ)": 4.28, "r²SCAN": 4.54}, "r²SCAN+rVV10": {"it_is": "a converged saddle", "zero-point_energy_above_the_free_gas's_eV": 0.03, "gas's_wavenumbers_per_cm": [190, 340], "nearest_contacts_Å": "Ar···Zn 2.38, Ar···O 2.46, Ar···O 2.47, Ar···Zn 2.51, Ar···O 2.76, Ar···Sn 2.83", "gas's_Bader_charge": -0.02, "from_its_centre_to_the_untouched_film's_nearest_atom_Å": 1.22, "film's_largest_move_Å": "O 1.34", "film's_strain_energy_eV": 2.51, "film's_bonds_changed": {"broken": {"Zn–O": 1}, "made": {"Zn–O": 3}}, "film's_atoms_within_4_Å_of_that_centre": "Zn -1.25 0.54 1.95; O 0.23 -0.73 2.33; O -0.95 -0.18 -2.27; Zn 0.44 1.26 -2.13; O 2.57 0.37 0.95; Sn 2.59 -1.10 -0.33; O 2.07 0.03 -1.96; Zn -2.28 1.01 -1.67; O 1.35 -2.69 -0.26; O 0.26 2.87 -1.02; O -1.00 2.45 1.61; O -2.81 -0.53 1.21; Zn 1.63 0.56 2.78; Zn 0.79 3.34 0.79; Zn -2.07 -1.77 -2.30; Zn 0.85 -1.12 -3.31; O -1.81 -3.25 -0.76; Zn -2.81 -2.54 0.84; Zn 0.23 -3.68 -1.43; O 2.13 2.66 2.01; O -3.14 2.38 -0.71"}}, "barrier_to_diffusion_eV": {"r²SCAN+rVV10": 2.77, "rev-vdW-DF2": 2.89, "PBE0-D3(BJ)": 2.75, "r²SCAN": 2.75}, "the_step_across_that_top_in_r²SCAN+rVV10": {"gas's_move_Å": 5.3, "film's_largest_move_Å": 1.6, "smallest_ring_found_that_the_gas_passes_through": "Sn₂Zn₄O₆", "top_above_the_minima_on_its_two_sides,_at_the_relaxations'_settings_eV": [1.63, 1.3]}}, "cell 3": {"search": "The potential tried 70 windows and relaxed 165 hops among 89 sites, in 64,861 force calls. The path repeats after 10.8 Å. DFT was run at 5 of its 14 tops, and at 6 of rival paths. It found a dip beside the highest, and so searched on beyond that.", "highest_top": {"energy_above_the_free_gas_eV": {"r²SCAN+rVV10": 4.09, "rev-vdW-DF2": 4.22, "PBE0-D3(BJ)": 4.34, "r²SCAN": 4.44}, "r²SCAN+rVV10": {"it_is": "the highest of a few structures that were relaxed across the path, as no saddle converged near the proposed one", "zero-point_energy_above_the_free_gas's_eV": 0.03, "gas's_wavenumbers_per_cm": [250, 280], "nearest_contacts_Å": "Ar···Zn 2.45, Ar···O 2.56, Ar···O 2.58, Ar···O 2.64, Ar···Zn 2.69, Ar···O 2.75", "gas's_Bader_charge": -0.04, "from_its_centre_to_the_untouched_film's_nearest_atom_Å": 1.21, "film's_largest_move_Å": "O 1.54", "film's_strain_energy_eV": 2.57, "part_of_that_which_stays_once_the_film_is_relaxed_without_the_gas_eV": 0.13, "film's_bonds_changed": {"broken": {"Zn–O": 2, "Sn–O": 1}, "made": {"Sn–O": 1, "Zn–O": 4}}, "film's_atoms_within_4_Å_of_that_centre": "Zn 0.71 -1.28 -1.96; O -0.22 -1.26 2.22; O -0.73 2.47 -0.02; O 1.22 0.59 -2.27; Zn -1.36 1.54 1.73; O -2.54 0.07 1.05; O 1.54 -2.34 -0.49; Sn 1.64 -1.81 1.55; Sn 0.14 2.28 -1.91; Sn -2.01 -1.95 1.40; O 2.03 1.76 1.77; O -1.89 -2.62 -0.51; O 3.22 -0.73 1.01; O -1.42 1.39 -2.93; Zn 3.02 1.03 -1.56; O -0.93 -1.54 -3.15; O 1.95 2.93 -1.10; O -0.39 1.32 3.43; Zn 1.79 3.46 0.74"}}, "barrier_to_diffusion_eV": {"r²SCAN+rVV10": 2.2, "rev-vdW-DF2": 1.99, "PBE0-D3(BJ)": 2.41, "r²SCAN": 2.23}, "the_step_across_that_top_in_r²SCAN+rVV10": {"gas's_move_Å": 3.1, "film's_largest_move_Å": 1.3, "smallest_ring_found_that_the_gas_passes_through": "Sn₃Zn₂O₅", "top_above_the_minima_on_its_two_sides,_at_the_relaxations'_settings_eV": [0.24, 2.02]}}, "cell 4": {"search": "The potential tried 70 windows and relaxed 187 hops among 76 sites, in 70,852 force calls. The path repeats after 10.9 Å. DFT was run at 4 of its 19 tops, and at 6 of rival paths.", "highest_top": {"energy_above_the_free_gas_eV": {"r²SCAN+rVV10": 3.6, "rev-vdW-DF2": 3.75, "PBE0-D3(BJ)": 3.75, "r²SCAN": 3.93}, "r²SCAN+rVV10": {"it_is": "a converged saddle", "zero-point_energy_above_the_free_gas's_eV": 0.03, "gas's_wavenumbers_per_cm": [240, 250], "nearest_contacts_Å": "Ar···Zn 2.32, Ar···O 2.57, Ar···O 2.60, Ar···Zn 2.77, Ar···Zn 2.87, Ar···O 2.91", "gas's_Bader_charge": -0.02, "from_its_centre_to_the_untouched_film's_nearest_atom_Å": 1.5, "film's_largest_move_Å": "Zn 1.62", "film's_strain_energy_eV": 2.58, "film's_bonds_changed": {"broken": {"Zn–O": 4}, "made": {"Sn–O": 2, "Zn–O": 3}}, "film's_atoms_within_4_Å_of_that_centre": "Zn 1.14 0.32 -1.99; O 0.22 -2.44 0.76; O -1.36 1.91 1.11; Zn 0.83 -1.39 2.25; Zn -2.03 0.35 2.01; O 0.99 2.13 -1.71; Zn 0.32 2.52 1.56; O 0.64 -1.39 -2.62; O 2.07 2.00 1.09; O -2.11 -2.23 -0.55; Sn -2.34 2.13 -0.59; O -3.25 0.44 0.10; Sn -0.13 -3.08 -1.20; O -0.49 -0.20 3.30; O 2.63 -0.39 2.41; O -2.02 1.52 -2.56; O 3.40 -1.36 -0.39; O -2.54 -1.59 2.14; Sn -1.71 -3.19 1.20"}}, "barrier_to_diffusion_eV": {"r²SCAN+rVV10": 2.54, "rev-vdW-DF2": 2.53, "PBE0-D3(BJ)": 2.5, "r²SCAN": 2.53}, "the_step_across_that_top_in_r²SCAN+rVV10": {"gas's_move_Å": 2.1, "film's_largest_move_Å": 3.9, "smallest_ring_found_that_the_gas_passes_through": "Sn₃Zn₃O₆"}}}, "notes_on_the_results": {"doubts": ["There is no value in cells 1 and 5. The film's own relaxation didn't converge.", "At cell 2's highest top, the film's relaxation with the gas taken out failed, so that energy may include a settling of the film's own.", "In cell 2, r²SCAN+rVV10 confirmed no saddle at 1 of the path's tops, and slid well aside and below the proposal there, so the value may be too low.", "The search in cell 2 stopped at its limit, so a lower path is more likely to have been missed there.", "In cell 2, 1 of r²SCAN+rVV10's relaxations to a site didn't converge, so a lower site may have been missed.", "The search in cell 3 stopped at its limit, so a lower path is more likely to have been missed there.", "At cell 3's lowest site, the film's relaxation with the gas taken out failed, so that energy may include a settling of the film's own.", "In cell 3, 2 of r²SCAN+rVV10's relaxations to a site didn't converge, so a lower site may have been missed.", "At cell 4's highest top, the film's relaxation with the gas taken out failed, so that energy may include a settling of the film's own.", "The search in cell 4 stopped at its limit, so a lower path is more likely to have been missed there.", "At cell 4's lowest site, the film's relaxation with the gas taken out failed, so that energy may include a settling of the film's own.", "In cell 4, 1 of r²SCAN+rVV10's relaxations to a site didn't converge, so a lower site may have been missed."]}, "run_times": ["r²SCAN+rVV10 relaxation and vibrations of the free gas, in VASP (1 atoms): 98 s on 16 vCPUs (Intel Xeon).", "single points in r²SCAN+rVV10, then rev-vdW-DF2, then r²SCAN, then PBE0-D3(BJ), in VASP, 10 runs (1 to 106 atoms): 177 to 11,846 s each on 16 vCPUs (AMD EPYC, Intel Xeon).", "a relaxation of the film alone, in VASP, with no result, 6 runs: 2,384 to 6,574 s each on 16 vCPUs (AMD EPYC, Intel Xeon).", "r²SCAN+rVV10 relaxation of the film alone, in VASP, 4 runs (105 atoms): 911 to 4,703 s each on 16 vCPUs (AMD EPYC, Intel Xeon).", "the search for sites and paths with the learned potential PET-MAD-S 1.6, 3 runs (106 atoms): 7,423 to 11,795 s each on 16 vCPUs (AMD EPYC, Intel Xeon).", "r²SCAN+rVV10 relaxation of the gas at a site, in VASP, 7 runs (106 atoms): 837 to 13,135 s each on 16 vCPUs (AMD EPYC, Intel Xeon).", "r²SCAN+rVV10 search for the saddle at a top, in VASP, 27 runs (106 atoms): 1,054 to 22,990 s each on 16 vCPUs (AMD EPYC, Intel Xeon).", "a second search for a saddle, in VASP, with no result as it passed its time limit: 28,804 s on 16 vCPUs (Intel Xeon).", "r²SCAN+rVV10 second search for a saddle, with the electrons converged to 1e-7 eV, in VASP (106 atoms): 3,317 s on 16 vCPUs (AMD EPYC).", "r²SCAN+rVV10 relaxations from both sides of the highest top, in VASP, 3 runs (106 atoms): 9,341 to 23,700 s each on 16 vCPUs (AMD EPYC, Intel Xeon).", "single points in r²SCAN+rVV10, in VASP, 6 runs (105 atoms): 585 to 2,537 s each on 16 vCPUs (AMD EPYC, Intel Xeon).", "r²SCAN+rVV10 vibrations of the gas in the held film, in VASP, 6 runs (106 atoms): 1,395 to 3,060 s each on 16 vCPUs (AMD EPYC, Intel Xeon).", "a search for the saddle at a top, in VASP, with no result as it passed its time limit: 28,804 s on 16 vCPUs (Intel Xeon).", "r²SCAN+rVV10 search for the saddle at a top, in VASP (106 atoms): 21,566 s on 32 vCPUs (Intel Xeon)."]}